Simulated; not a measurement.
{"formula": "Gd3Fe4AmO12", "space_group": "Pm", "property": "refractive index and optical absorption", "method": {"name": "r²SCAN+U by independent particles, moved to HSE06's gap, without excitons, local fields, phonons or spin–orbit coupling", "program": "dft", "known_error": "We have no test on magnets, and in our tests on 54 other crystals with direct gaps over 1.2 eV, it missed the refractive index measured below the gap by 3% on average."}, "notes": ["Spin–orbit coupling, which is left out, splits a partly filled f shell, and may change the gap and this spectrum markedly.", "The onsets share the error of HSE06's gap. We have no test on such magnets, and in our tests on four magnetic dioxides of actinides HSE06 missed the measured gap by 0.3 eV on average.", "Coordinates of k are in the reciprocal axes of the conventional cell.", "The remaining notes are on the crystal's structure and ground state.", "Nearly all the compounds of Am from which the hull is built are copies of like elements' compounds, so a missing competing phase is likelier than usual.", "A partly filled 5f shell has several states in r²SCAN, and a calculation can end in one that is up to 0.1 eV per atom above the lowest, with another gap and another ranking of the magnetic orders. In our tests against measurement, r²SCAN bound trivalent americium too weakly, by about 0.8 eV for each Am atom, and tetravalent by 0.4. So it can make americium divalent where it really isn't.", "The ground state's moments on americium are the spins alone, without the orbital moments that spin–orbit coupling brings. In trivalent americium, the usual kind, the orbital moment cancels the spin, so americium may really have no moment.", "r²SCAN puts the filled 5f levels of americium too high and the empty ones too low, so the real gap may be much wider than r²SCAN's, as it was by 1.5 to 2 eV in our tests of three dioxides.", "With spin–orbit coupling a gap in r²SCAN+U is usually too narrow, so it needn't be nearer the real one than the gap without.", "r²SCAN+U can choose the wrong magnetic order, or give one to a crystal that really has none."], "caution": "The crystal's structure or ground state is in some doubt; see the notes after the results.", "values": {"refractive_index_at_long_wavelengths": 2.13, "electronic_permittivity": 4.53, "refractive_index_at_589_nm": 2.18, "refractive_index_at_589_nm_by_polarisation": {"at 10° from b": 2.16, "at 35° from a": 2.19, "at 36° from c": 2.19}, "birefringence_at_long_wavelengths": 0.029, "birefringence_at_589_nm": 0.035, "abbe_number": 29, "onset_of_direct_absorption_at_1_per_μm_eV": 3.24, "onset_above_band_gap_eV": 0.08, "onset_of_direct_absorption_at_10_per_μm_eV": 4.29, "direct_absorption_at_589_nm_per_μm": 0, "efficiency_of_an_ideal_solar_cell_0.5_μm_thick_by_direct_absorption_percent": 1.6}, "structure": {"cell": {"a": 5.374, "b": 7.702, "c": 5.613, "beta": 90.16}, "sites": [["Gd", "1a", 0, 0, 0], ["Gd", "1a", 0.4694, 0, 0.5046], ["Gd", "1b", 0.4995, 0.5, 0.6268], ["Fe", "2c", 0.4853, 0.2482, 0.0663], ["Fe", "2c", 0.9833, 0.2493, 0.5631], ["Am", "1b", 0.9741, 0.5, 0.1183], ["O", "1a", 0.5877, 0, 0.102], ["O", "1a", 0.8819, 0, 0.5979], ["O", "1b", 0.0848, 0.5, 0.5411], ["O", "1b", 0.393, 0.5, 0.0313], ["O", "2c", 0.1799, 0.1976, 0.2631], ["O", "2c", 0.2855, 0.1956, 0.7656], ["O", "2c", 0.6765, 0.3005, 0.3713], ["O", "2c", 0.786, 0.2977, 0.8664]], "relaxed_in": "r²SCAN+U (U = 2.5 eV on Fe)", "starting_structure": "a guess, made by putting other elements into another crystal's structure, with its cell estimated from like compounds, by learned potentials and a fit to DFT's volumes"}, "ground_state": {"method": "r²SCAN+U", "program": "dft", "energy_above_hull_meV_per_atom": 7, "magnetic_order": "ferrimagnetic", "kind_of_order_is_decided_in_this_method": false}, "notes_on_the_results": {"notes": ["Every transition is moved up by 2.45 eV, which makes the least direct gap 3.17 eV, as in HSE06. That is also its band gap, to within 0.02 eV.", "The transition across r²SCAN+U's least direct gap, at the zone-boundary point k = (0.5, 0, −0.5), is forbidden or nearly so: its Kane energy 2|p|²/m is under 0.01 eV. No transition at that point up to 3.0 eV higher has a mean Kane energy of 1 eV.", "Some polarisation reaches 1 per μm at 3.22 eV, and each has done so by 3.32 eV. But they don't all reach it at once until 4.07 eV.", "Up to 10 eV, the mean ε₂, smoothed by 0.1 eV, has 5 peaks, of which the lowest in energy and the most prominent are 0.35 at 3.3 eV, 0.87 at 4.2 eV, 3.4 at 5.7 eV and 7.6 at 6.6 eV.", "Sunlight (AM1.5G) offers 1.2 mA/cm² above the band gap of 3.16 eV, of which a film 500 nm thick on a mirror, with no reflection at its front, absorbs 0.6. With only the radiative loss of a perfect absorber with that gap, a film's efficiency would be 1.6%. That is as uncertain as the absorption near the edge.", "The shift exceeds the gap that it corrects, so the strength of the absorption near the edge is uncertain. Where that absorption is strong, the index is uncertain too, even at long wavelengths. In a magnet one shift for all transitions is crude, and those within an ion's own shell, which colour many such crystals, are missing. Its magnetic order, with its orbitals, has less symmetry than the given structure, and so adds to any difference between polarisations. Domains, or warmth, would average that part out. With Am, spin–orbit coupling could lower the edge by anything from almost nothing to about 1.2 eV, and no value from this spectrum is corrected for that. If p, d or f levels of Am form a band edge, spin–orbit coupling mixes them, which can brighten a weak or forbidden transition, though not one that parity forbids, and can shrink the spread between polarisations. r²SCAN+U misplaces the f levels of Gd and Am, so the transitions from or to them are unreliable.", "The remaining notes are on the crystal's structure and ground state.", "The lowest calculated mixture of competing phases rests on the fitted energy of Fe, with which that metal's compounds are usually off by 0.1 eV for each of its atoms, and seldom by over 0.3. Alloys and other metal-rich compounds of Fe are left out in r²SCAN+U, and one of them might lower the mixture.", "The magnetic order is undecided, since the lowest states are too close to rank with confidence."]}, "run_times": {"this_property": ["HSE06 single point, 2 runs (20 atoms, 32 k-points, spin-polarised): 7.3 to 9.6 min each on 16 vCPUs (Intel Xeon).", "PBEsol+U single point, 2 runs (20 atoms, 12 k-points, spin-polarised): 41 to 57 s each on 4 vCPUs (Intel Xeon).", "PBEsol+U search for the lowest filling of the orbitals (20 atoms, 12 k-points, spin-polarised, light settings): 2.6 min on 4 vCPUs (Intel Xeon).", "r²SCAN+U single point with independent-particle optics, 2 runs (20 atoms, 168 k-points, spin-polarised): 5.1 min (1 k-point for the optics, 94 empty bands) and 69 min (122 empty bands, k·p interpolation between the k-points) on 16 vCPUs (Intel Xeon).", "Together these used 24 vCPU-hours."]}}